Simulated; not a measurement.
{"formula": "C14H32N2O8P2", "space_group": "P-1", "property": "relaxed structure and formation energy", "method": {"name": "r²SCAN+rVV10", "program": "dft", "known_error": "On molecular and organic crystals with hydrogen in our tests, none with a Hubbard U, it put 14 formation energies 0.1 eV per atom below their measured enthalpies, and made volumes 5% too small, on average. Its competing phases and elements may have used any of our builds. Put on one zero, their energies agreed within 0.13 meV per atom in nine of ten, but about one magnetic run in fifty ended in another state."}, "notes": ["The hull is built from a list of measured and predicted phases of these elements, in the same method. Most of those were relaxed by a learned potential and then loosely by DFT, which in a few left the potential's cell as it was.", "The formation energy leaves out zero-point energy, which matters with so much hydrogen, and in our tests those of compounds rich in N–H bonds lay 0.06 to 0.19 eV per atom below their measured enthalpies.", "The cohesive energy is relative to free atoms, and not to free molecules.", "An organic compound can lie far above the hull and still keep, since its bonds change only over high barriers.", "The groups are judged by their atoms' distances, and leave out bonds to metals.", "A label such as C1 counts that element's sites, in the structure's order.", "The formation energy is relative to graphite, H₂ molecules, black P (measured enthalpies usually start from red P or else from white P, which lies higher), O₂ molecules and N₂ molecules.", "Our list of phases has no other structure of this formula, so none was compared.", "In a crystal of molecules, the gap in r²SCAN+rVV10 was typically 35 to 45% narrower than by G₀W₀ in our tests."], "structure": {"cell": {"a": 8.284, "b": 8.538, "c": 8.462, "alpha": 106.85, "beta": 114.37, "gamma": 96.17}, "sites": [["C", "2i", -0.0039, 0.3701, 0.2459], ["C", "2i", 0.0421, 0.5495, 0.2586], ["C", "2i", 0.0967, 0.1878, 0.409], ["C", "2i", 0.2474, 0.1842, 0.5837], ["C", "2i", 0.2638, 0.7604, 0.2778], ["C", "2i", 0.4381, 0.795, 0.2644], ["C", "2i", 0.4974, 0.7473, 0.7647], ["H", "2i", -0.0058, 0.2814, 0.1213], ["H", "2i", 0.0371, 0.8465, 0.5953], ["H", "2i", 0.0722, 0.4326, 0.8552], ["H", "2i", 0.0618, 0.636, 0.3931], ["H", "2i", 0.095, 0.0968, 0.2857], ["H", "2i", 0.1404, 0.6614, 0.7634], ["H", "2i", 0.1571, 0.7958, 0.1747], ["H", "2i", 0.2149, 0.0622, 0.5978], ["H", "2i", 0.2043, 0.2245, 0.965], ["H", "2i", 0.2597, 0.2853, 0.707], ["H", "2i", 0.2866, 0.8366, 0.4177], ["H", "2i", 0.3336, 0.0285, 0.9263], ["H", "2i", 0.3669, 0.5059, 0.5791], ["H", "2i", 0.4002, 0.4619, 0.2777], ["H", "2i", 0.4268, 0.6991, 0.1379], ["H", "2i", 0.4632, 0.9199, 0.2546], ["P", "2i", 0.2714, 0.1102, 0.0536], ["O", "2i", 0.1299, 0.3542, 0.4083], ["O", "2i", 0.2056, 0.585, 0.2431], ["O", "2i", 0.3661, 0.8101, 0.7154], ["O", "2i", 0.4141, 0.208, 0.5741], ["N", "2i", 0.487, 0.5837, 0.6902]], "relaxed_in": "r²SCAN+rVV10", "before_relaxation": {"source": "a measured one from the Crystallography Open Database", "space_group": "P-1", "cell": {"a": 8.409, "b": 8.658, "c": 8.727, "alpha": 105.96, "beta": 114.85, "gamma": 96.57}, "sites": [["C", "2i", 0.0002, 0.3737, 0.2476], ["C", "2i", 0.0478, 0.551, 0.2622], ["C", "2i", 0.0988, 0.1908, 0.4051], ["C", "2i", 0.2447, 0.1857, 0.5763], ["C", "2i", 0.2695, 0.7583, 0.2802], ["C", "2i", 0.4424, 0.7918, 0.2691], ["C", "2i", 0.4967, 0.749, 0.7664], ["H", "2i", 0, 0.296, 0.136], ["H", "2i", 0.023, 0.8423, 0.604], ["H", "2i", 0.057, 0.435, 0.836], ["H", "2i", 0.064, 0.6237, 0.38], ["H", "2i", 0.099, 0.1105, 0.3], ["H", "2i", 0.118, 0.656, 0.764], ["H", "2i", 0.175, 0.789, 0.191], ["H", "2i", 0.211, 0.076, 0.582], ["H", "2i", 0.217, 0.218, 0.982], ["H", "2i", 0.2507, 0.2702, 0.681], ["H", "2i", 0.286, 0.824, 0.399], ["H", "2i", 0.331, 0.045, 0.941], ["H", "2i", 0.383, 0.526, 0.594], ["H", "2i", 0.421, 0.447, 0.287], ["H", "2i", 0.432, 0.7078, 0.16], ["H", "2i", 0.467, 0.898, 0.262], ["P", "2i", 0.275, 0.114, 0.054], ["O", "2i", 0.1329, 0.3557, 0.4051], ["O", "2i", 0.2101, 0.5855, 0.2477], ["O", "2i", 0.3683, 0.8119, 0.7216], ["O", "2i", 0.4129, 0.2126, 0.5727], ["N", "2i", 0.4854, 0.5899, 0.6891]]}}, "values": {"formation_energy_eV_per_atom": -0.343, "energy_above_hull_meV_per_atom": 304, "cohesive_energy_eV_per_atom": 4.17, "band_gap_eV": 4.58, "gap_is_direct": false, "least_direct_gap_eV": 4.65, "density_g_per_cm3": 1.38, "volume_Å3_per_atom": 8.69, "magnetic_order": "none", "covalent_groups_of_non_metals_per_formula_unit": {"C12H24O6": 1, "CH4NOP": 2}, "dimensions_of_bonding": 0, "is_polar": false, "nearest_neighbours_Å": {"H–N": 1.01, "C–H": 1.1, "C–O": 1.23, "H–P": 1.42}, "neighbours": {"C1, C2, C3, C4, C5 and C6": "2 H at 1.10 Å (108 to 109° apart), 1 O at 1.41 to 1.43 Å and 1 C at 1.50 Å (O–C–C 108 to 110°)", "C7": "1 O at 1.23 Å, 1 N at 1.33 Å (O–C–N 124°) and 1 P at 1.87 Å", "H1, H2, H3, H4, H5, H6, H7, H8, H10, H11, H15 and H16": "1 C at 1.10 Å", "H9 and H12": "1 P at 1.42 Å", "H13 and H14": "1 N at 1.01 to 1.02 Å, facing 1 O at 1.91 to 1.99 Å (N–H···O 168 to 171°)", "P": "2 H at 1.42 Å (95° apart) and 1 C at 1.87 Å", "O1, O2 and O4": "2 C at 1.41 to 1.43 Å (111 to 113° apart)", "O3": "1 C at 1.23 Å", "N": "2 H at 1.01 and 1.02 Å (118° apart) and 1 C at 1.33 Å"}, "lowest_mixture_of_other_formulas": [{"formula": "CH4", "space_group": "I-43m", "share_of_atoms": 0.431, "formation_energy_eV_per_atom": -0.258, "structure_is_from": "the Materials Project"}, {"formula": "NH4H2PO4", "space_group": "Fdd2", "share_of_atoms": 0.414, "formation_energy_eV_per_atom": -1.296, "structure_is_from": "the Materials Project"}, {"formula": "C", "share_of_atoms": 0.155}], "energy_above_that_mixture_meV_per_atom": 304}, "measured": ["Measured at 150 K: a = 8.409 Å, b = 8.658 Å, c = 8.727 Å, α = 105.96°, β = 114.85° and γ = 96.57° (Journal of the American Chemical Society, 2013; COD 4121398). The relaxed volume is 5.8% smaller. In the measured cell, the relaxed fractional coordinates put every atom but H within 0.07 Å of its measured place, and every H within 0.23 Å. A measured place of H is often rough, above all where it was found with X-rays, which hardly see H and put it too near the atom that it is bonded to."], "notes_on_the_results": {"notes": ["DFT reaches this structure both by itself and after a learned potential has taken the relaxation's first steps. No distortion of lower symmetry was looked for, except any that an order of spins or orbitals brings, so the crystal may be unstable against one.", "Its volume ends 6% smaller than in the measured structure from which it began. The calculation leaves out thermal and zero-point expansion.", "The strongest bonds, judged by their lengths, form separate C₁₂H₂₄O₆ and CH₄PON groups, and the shortest contact between those is H–O at 1.91 Å. Between atoms other than H it is O–N at 2.92 Å.", "No moments survive from a start with parallel spins.", "The band gap is indirect, from a point near k = (−0.25, 0.46, 0.07) to Γ. The least direct gap lies at a point near k = (0.11, −0.17, 0.07). Here k is in the reciprocal axes of the conventional cell."]}, "run_times": {"relaxation_and_ground_state": ["The learned potential PET-MAD, first guess at the structure, which DFT may not use (58 atoms): 39 s on 4 vCPUs (AMD EPYC).", "r²SCAN+rVV10 single point, 2 runs (58 atoms, 3×3×3 k-mesh, spin-polarised): 12 to 16 s each on 16 vCPUs (AMD EPYC).", "r²SCAN+rVV10 relaxation, 3 runs (58 atoms): from 14 s (18 k-points, 10 steps) to 37 s (3×3×3 k-mesh, 13 steps) on 16 vCPUs (AMD EPYC), summing to 74 s.", "r²SCAN+rVV10 single point with band energies, 2 runs (58 atoms, 3×3×3 k-mesh): 12 s (bands at 37 k-points) and 25 s (bands at 107 k-points) on 16 vCPUs (AMD EPYC).", "Together these used 40 vCPU-minutes."]}}